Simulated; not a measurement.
{"formula": "Rb2Bi2(SeO3)3F2", "space_group": "Cm", "property": "point defect", "of": {"defect": "Co on Bi's site", "site": ["Bi", "2a", 0.7115, 0, 0.1821]}, "method": {"name": "r²SCAN supercell at one k-point, searched from several starting structures in PBEsol, corrected for its size, and set against HSE06's band edges", "program": "VASP 6.6.1, with our DFT code for the band edges and the permittivity, and pydefect 0.10.1 for the correction", "known_error": "Twenty-nine levels of Ti to Cu, nearly all in tetrahedral semiconductors, were 0.2 eV from measured ones on average, but both in gaps of over 3.5 eV were 0.8 too high; formation energies were 0.5 eV off for Schottky and Frenkel pairs, nearly all in halides, and a like calculation of neutral oxygen vacancies was 0.8 eV off."}, "notes": ["The band edges are HSE06's, by our DFT code, 4.5 eV apart. Aligned by the mean electrostatic potential, HSE06's valence-band top lies 0.51 eV below r²SCAN's, and its conduction-band bottom 0.27 eV above r²SCAN's, whose gap is 3.75 eV with the supercell's settings. These values leave out spin–orbit coupling, which narrows the ground state's gap by 0.69 eV. Unless it is said below, a deep level stays put while those edges move, so its depth changes by that edge's shift.", "An electron that might trap itself beside it wasn't sought. Only the nearest neighbours are listed, so longer bonds may be left out.", "The remaining notes are on the crystal's structure and ground state.", "With spin–orbit coupling a gap in r²SCAN is usually too narrow, so it needn't be nearer the real one than the gap without."], "caution": "Some of these results are doubtful; see the notes after them.", "structure": {"cell": {"a": 13.189, "b": 5.971, "c": 7.719, "beta": 92.91}, "sites": [["Rb", "2a", 0, 0, 0], ["Rb", "2a", 0.4246, 0, 0.3419], ["Bi", "2a", 0.1151, 0, 0.5226], ["Bi", "2a", 0.7115, 0, 0.1821], ["Se", "2a", 0.3088, 0, 0.8973], ["Se", "2a", 0.6117, 0, 0.7498], ["Se", "2a", 0.8432, 0, 0.5623], ["O", "2a", 0.1878, 0, 0.8135], ["O", "2a", 0.5843, 0, 0.9635], ["O", "2a", 0.9415, 0, 0.4246], ["O", "4b", 0.0378, 0.2849, 0.6683], ["O", "4b", 0.2723, 0.2842, 0.4775], ["O", "4b", 0.3092, 0.2237, 0.0357], ["F", "4b", 0.0973, 0.2522, 0.2669]], "relaxed_in": "r²SCAN", "starting_structure": "a measured one from the Crystallography Open Database"}, "values": {"stable_charges": null, "transition_levels": null, "formation_energy_with_fermi_level_at_valence_band_top_eV": null, "formation_energy_with_fermi_level_in_mid_gap_eV": null}, "ground_state": {"method": "r²SCAN", "program": "our DFT code", "energy_above_hull_meV_per_atom": 0, "magnetic_order": "none"}, "notes_on_the_results": {"notes": ["Charges from +4 to −4 were calculated, in a supercell of 54 atoms whose images lie 9.8 Å apart. There, at one mean-value k-point, away from Γ, VASP relaxed 54 defect structures with PBEsol, and then, with r²SCAN, the best at each charge that the defect held. A relaxation stops, often at its first step in the second functional, once it is predicted to gain under 4 meV more in the first or 8 meV in the second, and that gain is counted. One that runs out of steps may have up to 50 meV left. The size correction (after Kumagai and Oba) uses a static permittivity of 11 to 39 by axis. Of two sites it is on the one that is lowest at a charge of 0, by 0.32 eV in PBEsol. Its other charges were started only there, and on another site its levels may differ.", "The defect's levels aren't settled, since at a charge of +4, +2, −3 and −4 the whole cell rearranged. Started from the same rearrangement, the perfect supercell gains nothing that matters in PBEsol, so the rearrangement is the defect's own, and reaches too far for this cell.", "The study goes on without counting those runs of the defect, so none of the numbers below is settled. That leaves no calculated state at a charge of +4, though one there may be stable. It may lie far lower, so any formation energy below may be far too high, and any charge beyond those that were calculated is a guess. As the Fermi level rises through the gap, the defect's charge goes from +1 to 0, then −1, then −3. (+1/0) lies 0.56 eV above the valence-band top and 3.97 eV below the conduction-band bottom. (0/−1) lies 1.34 eV above the valence-band top and 3.19 eV below the conduction-band bottom. (−1/−3) lies 3.66 eV above the valence-band top and 0.87 eV below the conduction-band bottom. It takes more than one electron at once (negative U), and there the charge −2 lies 0.58 eV higher.", "At a charge of 0, with four unpaired electrons and 79% of the atoms' spin on one Co, it has 3 O at 1.92 Å and 2 F at 2.00 Å, where Bi had 2 F at 2.23 Å and 5 O at 2.32 to 2.71 Å (of which 2 O are now 3.41 to 3.67 Å away), and lies 0.5 Å off the site. At a charge of −1, with three unpaired electrons and 92% of the atoms' spin on one Co, it has 2 F at 1.99 to 2.07 Å and 3 O at 2.02 to 2.10 Å, where Bi had 2 F at 2.23 Å and 5 O at 2.32 to 2.71 Å (of which 2 O are now 3.04 to 3.63 Å away), and lies 0.5 Å off the site. At a charge of +1, with one unpaired electron and 83% of the atoms' spin on one Co, it has 4 O at 1.85 to 1.94 Å and 2 F at 1.89 Å, where Bi had 2 F at 2.23 Å and 5 O at 2.32 to 2.71 Å (of which 1 O is now 3.69 Å away), and lies 0.4 Å off the site, and 2 O atoms have moved 0.8 to 1.0 Å towards the defect's site. At a charge of −3, with three unpaired electrons and 89% of the atoms' spin on one Co, it has 3 O at 1.85 to 2.08 Å and 1 F at 2.03 Å, where Bi had 2 F at 2.23 Å and 5 O at 2.32 to 2.71 Å (of which 2 O are now 3.34 to 3.81 Å away and 1 F is now 2.58 Å away), and lies 0.7 Å off the site, and one O atom has moved 1.0 Å towards the defect's site.", "Formation energy, not settled: 0.34 eV with the Fermi level in mid-gap (0.71 eV at the valence-band top and −3.67 eV at the conduction-band bottom), under the conditions of growth that favour the defect most, with chemical potentials, counted from the elements at 0 K, of −1.72 eV for Co and −2.53 eV for Bi, in equilibrium with O₂ gas at 1000 K and 1 bar, elemental Se, solid Co₃O₄ from the Materials Project and solid RbSeO₂F from Alexandria. Where the energy is below zero, the defect would form until it had moved the Fermi level.", "At a charge of 0 the defect can capture an electron from the conduction-band bottom, which frees 3.19 eV. Its luminescence isn't settled, since its levels aren't, so these numbers are only for information. The atoms then move, by 11.8 amu^½ Å in mass-weighted distance, and give 1.08 eV to phonons, so the emission peaks at 2.11 eV. Of that relaxation, 0.46 eV is the correction for the cell's size, mostly for the ions' polarisation beyond it. The motion and its forces are only those within the cell. By the forces that set off that motion, the phonons' mean energy is 64 meV, and so the Huang–Rhys factor is 17. That makes the band 0.62 eV wide at half its height in the cold, and 0.67 eV at 300 K. The two states' parabolas cross 1.0 eV up, which is the classical barrier to capture without light. Any error in HSE06's gap passes into these energies.", "At a charge of +4, +2, −2, −3 and −4 at least one starting structure didn't settle, or rearranged the whole cell, and is left out. Where Co has a partly filled d or f shell, its levels are less sure, since r²SCAN misplaces such a shell. The spin isn't settled, since with three unpaired electrons the charge of +1 lies only about 0.11 eV higher than with one.", "These further numbers aren't settled. States at a charge of +4, +2, −3 and −4 aren't counted, since the whole cell rearranged. If they are counted, then by r²SCAN's own states, at +4, +3, +2, +1, 0, −1, −2, −3 and −4, (+2/0) lies 0.85 eV above the valence-band top, (−3/−4) lies 0.20 eV below the conduction-band bottom, the uncounted state at a charge of +4 misses being stable by 0.33 eV and the uncounted state at a charge of −3 misses being stable by 0.11 eV. A carrier in a wide orbital is counted from its band edge there, and moves with it from r²SCAN to HSE06. The energy of so spread a hole depends on the cell. At its one k-point, the perfect crystal's highest filled level lies 0.10 eV below the valence-band top.", "The remaining notes are on the crystal's structure and ground state.", "Without spin–orbit coupling, a wide gap in r²SCAN of an oxide of Bi is typically within about 10% of the measured edge of absorption."]}, "run_times": {"this_property": ["Our DFT code, r²SCAN single point (18 atoms, 36 k-points): 13 s on 4 vCPUs (AMD EPYC).", "Our DFT code, HSE06 single point with band energies (18 atoms, 30 k-points, bands at 3 k-points): 82 s on 16 vCPUs (AMD EPYC).", "Our DFT code, r²SCAN single point with band energies (18 atoms, 75 k-points, bands at 4 k-points): 53 s on 4 vCPUs (Intel Xeon).", "Our DFT code, r²SCAN DFPT Γ-point phonons, permittivity and Born charges with their ground state (18 atoms, 36 k-points, further k-points of its own for the field's response): 70 s on 16 vCPUs (AMD EPYC).", "pydefect, finite-size charge corrections, 67 runs: 2 to 4 s each on 4 vCPUs, summing to 2.9 min.", "Its runs, timed or not, include those on the perfect crystal, and any on an element, but not those behind its hull of competing phases."]}}